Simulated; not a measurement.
{"formula": "ScTa5C6", "space_group": "C2/m", "property": "relaxed structure and formation energy", "method": {"name": "r²SCAN", "program": "dft", "known_error": "On alloys and other crystals with few anions or none in our tests, it missed measured formation enthalpies by 0.05 eV per atom and volumes by 1.5% on average. Its competing phases and elements may have used one too. Put on one zero, their energies agreed within 0.13 meV per atom in nine of ten, but about one magnetic run in fifty ended in another state."}, "notes": ["A learned potential took the relaxation's first steps, and DFT finished it. No distortion of lower symmetry was looked for, except any that an order of spins or orbitals brings, so the crystal may be unstable against one.", "The values with spin–orbit coupling rest on a further run, with no atom moved. All the others leave it out.", "The hull is built from a list of measured and predicted phases of these elements, in the same method. Most of those were relaxed by a learned potential and then loosely by DFT, which in a few left the potential's cell as it was.", "In our tests the cohesive energies of 22 transition metals missed by 0.4 eV per atom on average, and a compound carries its elements' errors in proportion.", "The states at the Fermi level are averaged over about 0.1 eV.", "A label such as Ta1 counts that element's sites, in the structure's order.", "The formation energy is relative to hcp Sc (ferromagnetic in r²SCAN, unlike the real metal; the moments lower that metal by about 40 meV per Sc atom), bcc Ta and graphite.", "Our list of phases has no other structure of this formula, so none was compared."], "structure": {"cell": {"a": 5.483, "b": 9.494, "c": 5.488, "beta": 109.48}, "sites": [["Sc", "2a", 0, 0, 0], ["Ta", "2d", 0, 0.5, 0.5], ["Ta", "4g", 0, 0.334, 0], ["Ta", "4h", 0, 0.1633, 0.5], ["C", "4i", 0.2529, 0, 0.7495], ["C", "8j", 0.2467, 0.3316, 0.7452]], "relaxed_in": "r²SCAN", "before_relaxation": {"source": "a calculated one from the Alexandria database", "space_group": "C2/m", "cell": {"a": 5.514, "b": 9.52, "c": 5.508, "beta": 109.5}, "sites": [["Sc", "2a", 0, 0, 0], ["Ta", "2d", 0, 0.5, 0.5], ["Ta", "4g", 0, 0.3339, 0], ["Ta", "4h", 0, 0.1635, 0.5], ["C", "4i", 0.2523, 0, 0.7496], ["C", "8j", 0.2471, 0.3318, 0.7456]]}}, "values": {"formation_energy_eV_per_atom": -0.783, "energy_above_hull_meV_per_atom": 0, "cohesive_energy_eV_per_atom": 8.24, "band_gap_eV": 0.0, "states_at_fermi_level_per_eV_per_atom": 0.26, "unenhanced_sommerfeld_coefficient_mJ_per_K2_per_mol_of_atoms": 0.6, "density_g_per_cm3": 12.6, "volume_Å3_per_atom": 11.22, "magnetic_order": "none", "formation_energy_with_spin_orbit_eV_per_atom": -0.777, "band_gap_with_spin_orbit_eV": 0.0, "states_at_fermi_level_with_spin_orbit_per_eV_per_atom": 0.26, "dimensions_of_bonding": 3, "is_polar": false, "nearest_neighbours_Å": {"Ta–C": 2.22, "Sc–C": 2.25}, "neighbours": {"Sc": "6 C (2 at 2.25 and 4 at 2.27 Å) and 12 Ta (4 at 3.15, 4 at 3.16 and 4 at 3.17 Å) [ScC₆ octahedron]", "Ta1": "6 C (2 at 2.22 and 4 at 2.23 Å), 10 Ta (4 at 3.15, 4 at 3.16 and 2 at 3.20 Å) and 2 Sc at 3.17 Å [TaC₆ octahedron]", "Ta2": "6 C (2 at 2.23 and 4 at 2.25 Å), 9 Ta at 3.15 to 3.19 Å and 3 Sc (2 at 3.16 and 1 at 3.17 Å) [TaC₆ octahedron]", "Ta3": "6 C (2 at 2.22 and 4 at 2.23 Å), 10 Ta at 3.10 to 3.20 Å and 2 Sc at 3.15 Å [TaC₆ octahedron]", "C1": "5 Ta (3 at 2.22 and 2 at 2.23 Å) and 1 Sc at 2.25 Å", "C2": "5 Ta (3 at 2.23 and 2 at 2.25 Å) and 1 Sc at 2.27 Å"}, "lowest_mixture_of_other_formulas": [{"formula": "ScTa4C5", "space_group": "I4/m", "share_of_atoms": 0.833, "formation_energy_eV_per_atom": -0.792, "structure_is_from": "our own calculations"}, {"formula": "TaC", "space_group": "Fm-3m", "share_of_atoms": 0.167, "formation_energy_eV_per_atom": -0.688, "structure_is_from": "the Materials Project"}], "energy_above_that_mixture_meV_per_atom": -8}, "notes_on_the_results": {"notes": ["Through its 6 C, Sc shares edges with 12 Ta, and corners with 6 Ta. Through their 6 C, Ta1 and Ta3 each share edges with 2 Sc and 10 Ta, and corners with 2 Sc and 4 Ta (Ta–C–Ta 178 to 179°). Through its 6 C, Ta2 shares edges with 3 Sc and 9 Ta, and corners with 6 Ta (Ta–C–Ta 178 to 179°).", "The relaxed crystal is itself among the listed phases, one from Alexandria.", "No lower state came from starting with parallel spins."]}, "run_times": {"relaxation_and_ground_state": ["The learned potential PET-MAD, first guess at the structure, which DFT may not use (12 atoms): 14 s on 4 vCPUs (AMD EPYC).", "r²SCAN single point, 2 runs (12 atoms): 12 s (252 k-points, light settings) and 15 s (84 k-points, spin-polarised) on 4 vCPUs (AMD EPYC).", "r²SCAN single point, 3 runs (12 atoms): from 8 s (252 k-points, spin-polarised, light settings) to 14 s (9×9×9 k-mesh) on 16 vCPUs (AMD EPYC), summing to 31 s.", "r²SCAN relaxation, 2 runs (12 atoms): 14 s (288 k-points, 5 steps) and 17 s (9×9×9 k-mesh, 4 steps) on 16 vCPUs (AMD EPYC).", "r²SCAN single point with band energies (12 atoms, 7×7×7 k-mesh, bands at 476 k-points): 16 s on 16 vCPUs (AMD EPYC).", "r²SCAN single point with density of states (12 atoms, 135 k-points, 1,080-point k-mesh for the density of states): 10 s on 16 vCPUs (AMD EPYC).", "r²SCAN+SOC single point with density of states (12 atoms, 135 k-points, 1,080-point k-mesh for the density of states): 26 s on 16 vCPUs (AMD EPYC).", "Together these used 33 vCPU-minutes."]}}